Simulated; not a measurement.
{"formula": "V3CrB4", "space_group": "Pmm2", "property": "electric field gradients and quadrupole couplings", "method": {"name": "r²SCAN", "program": "dft", "known_error": "In our tests on 74 crystals, 83 quadrupole couplings of various elements lay typically 10% from the measured ones, and within 25% four times in five, though small ones can be far off."}, "notes": ["The gradients are for atoms at rest. Vzz is the tensor's principal value of largest size. A coupling is the size of eQVzz/h, for the isotope's tabulated quadrupole moment Q (Stone, IAEA, INDC(NDS)-0833, 2021). A site's number counts its element's sites in the structure's order.", "The remaining notes are on the crystal's structure and ground state.", "r²SCAN puts the magnetic metals Cr, Fe and Co too low in energy beside many of their compounds, so one that has been made can seem unstable, most of all where that element is among its competing phases."], "caution": "Some of these results are doubtful; see the notes after them.", "values": {"sites": {"V1": {"Vzz_1e21_V_per_m2": -1.02, "asymmetry": 0.6, "isotope": "51V", "quadrupole_coupling_size_MHz": 1.28, "highest_NQR_line_MHz": 0.264}, "V2": {"Vzz_1e21_V_per_m2": -0.48, "asymmetry": 0.27, "isotope": "51V", "quadrupole_coupling_size_MHz": 0.608, "highest_NQR_line_MHz": 0.129}, "V3": {"Vzz_1e21_V_per_m2": -0.72, "asymmetry": 0.62, "isotope": "51V", "quadrupole_coupling_size_MHz": 0.906, "highest_NQR_line_MHz": 0.186}, "Cr": {"Vzz_1e21_V_per_m2": -2.63, "asymmetry": 0.25, "isotope": "53Cr", "quadrupole_coupling_size_MHz": 9.54, "highest_NQR_line_MHz": 4.82}, "B1": {"Vzz_1e21_V_per_m2": -0.21, "asymmetry": 0.42, "Vzz_axis": "along c", "isotope": "11B", "quadrupole_coupling_size_MHz": 0.21, "highest_NQR_line_MHz": 0.108}, "B2": {"Vzz_1e21_V_per_m2": 0.09, "asymmetry": 0.57, "Vzz_axis": "along a", "isotope": "11B", "quadrupole_coupling_size_MHz": 0.091, "highest_NQR_line_MHz": 0.048}, "B3": {"Vzz_1e21_V_per_m2": 0.06, "asymmetry": 0.46, "Vzz_axis": "along c", "isotope": "11B", "quadrupole_coupling_size_MHz": 0.056, "highest_NQR_line_MHz": 0.029}, "B4": {"Vzz_1e21_V_per_m2": -0.1, "asymmetry": 0.79, "Vzz_axis": "along b", "isotope": "11B", "quadrupole_coupling_size_MHz": 0.097, "highest_NQR_line_MHz": 0.053}}}, "structure": {"cell": {"a": 2.944, "b": 3.004, "c": 7.933}, "sites": [["V", "1a", 0, 0, 0], ["V", "1b", 0, 0.5, 0.4959], ["V", "1c", 0.5, 0, 0.7035], ["Cr", "1d", 0.5, 0.5, 0.2025], ["B", "1a", 0, 0, 0.2852], ["B", "1b", 0, 0.5, 0.7884], ["B", "1c", 0.5, 0, 0.4109], ["B", "1d", 0.5, 0.5, 0.9154]], "relaxed_in": "r²SCAN", "starting_structure": "a guess, made by putting other elements into another crystal's structure, and relaxing or resizing it with learned potentials"}, "ground_state": {"method": "r²SCAN", "program": "dft", "energy_above_hull_meV_per_atom": 1, "magnetic_order": "none"}, "notes_on_the_results": {"notes": ["By Löwdin's projections, B1's p orbital along the axis of Vzz holds 0.93 electrons, and the two across it 0.88 each on average; B2's p orbital along the axis of Vzz holds 0.86 electrons, and the two across it 0.95 each on average; B4's p orbital along the axis of Vzz holds 0.94 electrons, and the two across it 0.90 each on average. These counts move charge from anions to cations, so they compare only between sites with like neighbours, and to about 0.03 electron. In our tests an imbalance of under 0.2 electron followed the gradient poorly.", "At V1, V2, V3 and Cr, a coarser mesh of k-points may change the gradient by up to a quarter, or by 0.04 × 10²¹ V/m² where it is small."]}, "run_times": {"this_property": ["r²SCAN single point with electric field gradients, 2 runs (8 atoms): 12 s (2,700 k-points) and 25 s (5,600 k-points) on 16 vCPUs (AMD EPYC).", "r²SCAN single point (8 atoms, 1,260 k-points): 28 s on 4 vCPUs (AMD EPYC).", "Together these used 12 vCPU-minutes."]}}